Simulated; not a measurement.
{"material": "Ti₃Rh₅ on Si(111)", "family": "metallic compounds on silicon and germanium", "design": {"semiconductor": "Si", "face": "(111)", "contact": "Ti3Rh5"}, "name": "Ti₃Rh₅ on Si(111)", "semiconductor": "Si", "semiconductor_face": "(111)", "contact": "Ti3Rh5", "contact_structure": "relaxed from COD 1523696", "contact_space_group": "Pbam", "spin": "none, so any magnetic order is left out", "terminating_element": null, "segregated_element": null, "method": "Periodic cells of alternating semiconductor and contact, each with two interfaces and its own orientation of the contact, which takes the strain. The learned potential PET-MAD chose each cell's endings and arrangement. Our DFT code then relaxed all but the semiconductor's middle in r²SCAN (PAW, 480 eV). A barrier joins r²SCAN's Fermi level to the bulk's HSE06 band edges through the electrostatic potential in that middle, with spin–orbit coupling in the valence edge. It and the interface energy are means of the cell's two interfaces. The interface energy is against the bulk semiconductor and the strained contact, whose strain energy is the learned potential's, at the chemical potentials given, and against the pure element for any added atoms. A relaxation has settled once its forces are under 0.12 eV/Å and the next step promises under 0.03 eV, or once they are under 0.35 eV/Å and two steps have gained under 0.03 eV.", "check_against_measurements": {"summary": "This method failed its comparison with measurements on such contacts. Against published barriers of 12 compound contacts on Si and Ge, half of them sputtered nitrides and most with one reading, it was 0.30 eV off (root mean square). The difference between two contacts was 0.36 eV off, which is worse than the 0.26 eV of predicting none, and had the right sign in only 7 of 18 pairs that differ by 0.2 eV or more. Three of the nitrides, including the worst miss, had an amorphous layer at the interface, which the calculation lacks, but it fails without them too. SiGe and interface energies are unchecked. So these values are this method's, and aren't known to be a real contact's.", "properties": {}}, "notes": ["every interface is clean and at 0 K; the search lets the outer 3 to 4 Å of each crystal mix, which for a reactive metal can take up most or all of the contact, as that may be only 11 Å thick", "the search is short and can miss the lowest arrangement, and the barriers have no image lowering or band bending", "the k-mesh is shifted to leave out the zone's centre, so states at a band's very edge aren't sampled; a negative barrier means that the Fermi level lies in the band, and its size is rough", "VASP supplied the band edges' small steps from the k-mesh to the true extrema, and the spin–orbit shift"], "caution": "Some of these results are doubtful; see the notes after them.", "electron_barrier_eV": 0.63, "hole_barrier_eV": 0.49, "hse06_band_gap_eV": 1.12, "interface_energy_J_per_m2": -0.21, "values_are": "means over the cells", "cells_without_a_result": 0, "barrier_standard_error_eV": 0.1, "barrier_standard_error_is": "from the 0.14 eV by which such a contact's cells usually scatter", "chemical_potentials_against_the_elements_eV": {"Si": 0.0, "Ti": -1.12, "Rh": -0.67}, "cells": [{"contact_face": "(010)", "contact_strains_percent": [3.2, -1.5], "area_angstrom2": 89.7, "formula": "Rh91Si109Ti49", "electron_barrier_eV": 0.63, "hole_barrier_eV": 0.49, "interface_energy_J_per_m2": -0.33, "rough_electron_barriers_at_the_semiconductors_upper_and_lower_faces_from_the_field_in_its_middle_eV": [0.74, 0.51], "depth_of_the_deepest_atom_whose_bonding_differs_from_the_bulks_angstrom": 3.9, "k_mesh": [4, 2, 1], "largest_force_eV_per_angstrom": 0.049, "relaxation_settled": true, "thickest_mixed_layer_angstrom": 3.2, "contact_atoms": 140, "contact_atoms_over_3.6_angstrom_from_the_semiconductors": 90, "structure_from_the_learned_potential": {"lattice_angstrom": [[0.0, 6.662, 0.0], [-13.463, -3.331, 0.0], [-0.34, -0.911, 45.711]], "species": ["Ti", "Ti", "Ti", "Rh", "Rh", "Rh", "Ti", "Rh", "Rh", "Rh", "Rh", "Rh", "Ti", "Ti", "Ti", "Ti", "Si", "Si", "Si", "Rh", "Rh", "Rh", "Rh", "Si", "Si", "Si", "Rh", "Rh", "Si", "Rh", "Rh", "Rh", "Si", "Si", "Si", "Si", "Si", "Ti", "Si", "Si", "Si", "Si", "Si", "Si", "Si", "Si", "Si", "Si", "Si", "Si", "Si", "Si", "Si", "Si", "Si", "Si", "Si", "Si", "Si", "Si", "Si", "Si", "Si", "Si", "Si", "Si", "Si", "Si", "Si", "Si", "Si", "Si", "Si", "Si", "Si", "Si", "Si", "Si", "Si", "Si", "Si", "Si", "Si", "Si", "Si", "Si", "Si", "Si", "Si", "Si", "Si", "Si", "Si", "Si", "Si", "Si", "Si", "Si", "Si", "Si", "Si", "Si", "Si", "Si", "Si", "Si", "Si", "Si", "Si", "Si", "Si", "Si", "Si", "Si", "Si", "Si", "Si", "Si", "Si", "Si", "Si", "Si", "Rh", "Si", "Si", "Si", "Si", "Si", "Rh", "Si", "Rh", "Rh", "Si", "Rh", "Rh", "Si", "Si", "Rh", "Rh", "Si", "Rh", "Rh", "Si", "Si", "Si", "Ti", "Ti", "Ti", "Rh", "Ti", "Rh", "Rh", "Rh", "Rh", "Rh", "Rh", "Ti", "Ti", "Rh", "Ti", "Ti", "Rh", "Rh", "Rh", "Rh", "Ti", "Ti", "Ti", "Ti", "Rh", "Rh", "Rh", "Rh", "Rh", "Rh", "Rh", "Rh", "Ti", "Ti", "Ti", "Ti", "Rh", "Rh", "Rh", "Rh", "Ti", "Ti", "Ti", "Ti", "Rh", "Rh", "Rh", "Rh", "Rh", "Rh", "Rh", "Rh", "Ti", "Ti", "Ti", "Ti", "Rh", "Rh", "Rh", "Rh", "Rh", "Rh", "Rh", "Rh", "Ti", "Ti", "Ti", "Ti", "Rh", "Rh", "Rh", "Rh", "Rh", "Rh", "Rh", "Rh", "Ti", "Ti", "Ti", "Ti", "Rh", "Rh", "Rh", "Rh", "Ti", "Ti", "Ti", "Ti", "Rh", "Rh", "Rh", "Rh", "Rh", "Rh", "Rh", "Rh", "Ti", "Ti", "Ti", "Ti", "Rh", "Rh", "Rh", "Rh"], "cartesian_positions_angstrom": [[-10.303, 0.755, -15.24], [-3.575, -0.749, -15.137], [-0.277, 1.773, -15.068], [-12.046, 2.931, -15.08], [-5.31, 1.369, -15.056], [-1.984, 3.873, -15.077], [-7.113, 3.435, -14.852], [-8.68, -1.223, -14.893], [-5.783, -1.15, -13.974], [-9.504, 2.735, -13.93], [-12.606, 0.444, -13.907], [-2.539, 1.241, -13.882], [-4.368, 3.272, -13.681], [-11.127, -1.878, -13.531], [-0.633, 5.912, -13.541], [-7.576, 0.686, -13.455], [-1.598, 3.276, -12.898], [-4.7, 0.7, -12.792], [-10.313, 0.638, -12.658], [-2.967, 5.29, -12.615], [-13.481, -1.703, -12.342], [-11.644, 2.588, -12.11], [-8.816, -1.231, -11.99], [-6.543, 4.579, -11.999], [-8.358, 2.971, -11.944], [-13.045, 0.689, -11.496], [-3.354, 2.544, -11.452], [-6.263, 2.065, -11.489], [-2.838, 0.341, -10.812], [-0.764, 6.0, -10.807], [-11.276, -0.555, -10.718], [-5.027, -0.591, -10.718], [-10.063, 3.866, -10.58], [-7.258, 0.0, -10.579], [-12.464, -2.552, -10.416], [-1.857, 3.96, -10.364], [-4.968, 3.771, -10.3], [-9.376, 1.269, -10.16], [-3.97, -0.064, -8.453], [-11.533, -0.049, -8.422], [-0.096, 6.592, -8.355], [-9.654, 3.371, -8.26], [-7.694, 0.044, -8.235], [-5.733, 3.334, -8.153], [-1.878, 3.33, -8.126], [-2.008, 1.056, -7.525], [-11.608, -2.224, -7.453], [-7.699, 4.461, -7.485], [-9.673, 1.105, -7.481], [-13.379, 1.085, -7.454], [-5.758, 1.106, -7.449], [-3.816, 4.471, -7.418], [-7.693, 4.442, -5.104], [-3.846, 4.442, -5.104], [-5.77, 1.11, -5.104], [0.0, 4.442, -5.104], [-1.923, 1.11, -5.104], [-9.616, 1.11, -5.104], [-11.539, -2.221, -5.104], [-5.77, -1.11, -4.318], [-1.923, 5.552, -4.318], [-3.846, 2.221, -4.318], [-11.539, 2.221, -4.318], [0.0, 2.221, -4.318], [-7.693, 2.221, -4.318], [-9.616, -1.11, -4.318], [-5.77, -1.11, -1.963], [-1.923, 5.552, -1.963], [-3.846, 2.221, -1.963], [-11.539, 2.221, -1.963], [0.0, 2.221, -1.963], [-7.693, 2.221, -1.963], [-9.616, -1.11, -1.963], [-3.846, 0.0, -1.178], [0.0, 6.662, -1.178], [-1.923, 3.331, -1.178], [-9.616, 3.331, -1.178], [-11.539, 0.0, -1.178], [-5.77, 3.331, -1.178], [-7.693, 0.0, -1.178], [-3.846, 0.0, 1.178], [0.0, 6.662, 1.178], [-1.923, 3.331, 1.178], [-9.616, 3.331, 1.178], [-11.539, 0.0, 1.178], [-5.77, 3.331, 1.178], [-7.693, 0.0, 1.178], [-1.923, 1.11, 1.963], [-11.539, -2.221, 1.963], [0.0, 4.442, 1.963], [-7.693, 4.442, 1.963], [-9.616, 1.11, 1.963], [-3.846, 4.442, 1.963], [-5.77, 1.11, 1.963], [-1.923, 1.11, 4.318], [-11.539, -2.221, 4.318], [0.0, 4.442, 4.318], [-7.693, 4.442, 4.318], [-9.616, 1.11, 4.318], [-3.846, 4.442, 4.318], [-5.77, 1.11, 4.318], [0.0, 2.221, 5.104], [-9.616, -1.11, 5.104], [-11.539, 2.221, 5.104], [-5.77, -1.11, 5.104], [-7.693, 2.221, 5.104], [-1.923, 5.552, 5.104], [-3.846, 2.221, 5.104], [-11.528, 2.281, 7.372], [-3.897, 2.215, 7.43], [-0.034, 2.254, 7.478], [-1.956, 5.6, 7.497], [-9.574, -1.142, 7.494], [-7.77, 2.179, 7.517], [-5.726, -1.094, 7.506], [-11.523, 0.06, 8.064], [-2.011, 3.371, 8.187], [-13.447, -3.329, 8.199], [-5.821, 3.311, 8.223], [-9.678, 3.292, 8.416], [-7.636, -0.079, 8.432], [-3.819, 0.09, 8.44], [-6.987, 2.057, 10.006], [-11.437, 0.62, 10.293], [-12.672, 3.071, 10.389], [-2.548, 3.259, 10.459], [-5.167, 0.639, 10.49], [-9.414, -1.697, 10.709], [-7.358, -0.54, 10.782], [-6.336, 4.12, 10.811], [-10.278, 2.728, 10.798], [-2.82, 0.791, 11.02], [-0.707, 1.93, 11.192], [-11.692, -1.448, 11.42], [-0.04, 4.129, 11.514], [-2.0, 5.397, 11.589], [-8.727, 1.195, 11.564], [-4.685, 2.827, 11.602], [-0.266, 0.18, 12.541], [-11.815, 2.105, 12.611], [-8.417, 3.931, 12.672], [-5.053, -0.099, 12.774], [-6.614, 1.899, 12.838], [-3.547, 4.303, 13.06], [-10.124, -0.721, 13.065], [-2.765, 0.411, 13.71], [-6.166, 4.476, 13.698], [-13.006, -0.62, 13.735], [-7.846, -0.051, 13.727], [-9.637, 1.903, 13.887], [-1.363, 4.823, 14.052], [-11.324, -2.583, 14.096], [-4.548, 2.396, 14.279], [-7.386, 2.509, 15.09], [-4.02, 5.07, 15.233], [-0.648, 0.831, 15.217], [-12.463, 2.056, 15.18], [-9.012, -2.077, 15.212], [-10.758, -0.038, 15.267], [-5.678, 0.428, 15.274], [-2.297, 2.886, 15.303], [-10.17, 2.593, 16.286], [-6.794, -1.565, 16.233], [-0.037, 3.424, 16.267], [-3.413, 0.899, 16.365], [-11.903, -1.905, 16.679], [-8.5, 0.637, 16.688], [-1.794, 5.614, 16.687], [-5.167, 3.128, 16.724], [-12.845, 2.579, 17.569], [-9.466, -1.558, 17.579], [-2.746, 3.429, 17.635], [-6.118, 0.904, 17.635], [-11.158, 0.518, 17.99], [-7.787, 3.001, 17.945], [-1.047, 1.346, 17.986], [-4.427, 5.5, 18.011], [-10.186, 2.69, 18.907], [-6.833, -1.481, 18.895], [-0.096, 3.518, 18.91], [-3.456, 1.025, 18.936], [-11.796, -2.022, 19.262], [-8.441, 0.488, 19.257], [-1.7, 5.477, 19.278], [-5.08, 2.975, 19.284], [-10.702, -0.041, 20.37], [-7.342, 2.461, 20.368], [-0.595, 0.79, 20.373], [-3.973, 4.956, 20.389], [-12.378, 2.041, 20.361], [-9.016, -2.117, 20.362], [-2.286, 2.876, 20.383], [-5.659, 0.373, 20.384], [-9.593, 1.938, 21.462], [-6.239, 4.432, 21.469], [-12.958, -0.56, 21.461], [-2.861, 0.273, 21.471], [-11.208, -2.769, 21.831], [-7.847, -0.27, 21.837], [-1.109, 4.729, 21.832], [-4.488, 2.225, 21.842], [-0.141, 0.249, 22.757], [-10.246, -0.587, 22.752], [-3.512, 4.406, 22.76], [-6.89, 1.91, 22.764], [-11.922, 1.499, 23.127], [-8.57, 3.996, 23.139], [-1.827, 2.327, 23.13], [-5.202, -0.177, 23.136], [-9.516, 1.813, 24.056], [-6.172, 4.303, 24.057], [-12.885, -0.688, 24.045], [-2.795, 0.146, 24.05], [-11.265, -2.642, 24.428], [-7.917, -0.15, 24.435], [-1.174, 4.858, 24.416], [-4.555, 2.352, 24.422], [-10.691, -0.041, 25.505], [-7.341, 2.448, 25.546], [-0.593, 0.793, 25.519], [-3.974, 4.958, 25.507], [-12.372, 2.043, 25.508], [-9.011, -2.126, 25.539], [-2.285, 2.88, 25.501], [-5.662, 0.369, 25.519], [-10.104, 2.56, 26.635], [-6.764, -1.614, 26.639], [-0.02, 3.393, 26.599], [-3.392, 0.903, 26.606], [-11.851, -1.894, 26.968], [-8.513, 0.588, 27.012], [-1.774, 5.61, 26.964], [-5.147, 3.101, 26.966], [-12.839, 2.59, 27.898], [-9.443, -1.6, 27.973], [-2.745, 3.438, 27.88], [-6.106, 0.923, 27.908], [-11.144, 0.496, 28.206], [-7.784, 2.973, 28.388], [-1.064, 1.362, 28.278], [-4.423, 5.515, 28.248], [-10.195, 2.682, 29.227], [-6.849, -1.489, 29.222], [-0.081, 3.551, 29.164], [-3.476, 1.056, 29.171], [-11.87, -2.057, 29.594], [-8.361, 0.523, 29.674], [-1.685, 5.528, 29.592], [-5.143, 3.011, 29.579]]}, "structure_relaxed_in_r2scan": {"lattice_angstrom": [[0.0, 6.662, 0.0], [-13.463, -3.331, 0.0], [-0.273, -0.913, 45.731]], "species": ["Ti", "Ti", "Ti", "Rh", "Rh", "Rh", "Ti", "Rh", "Rh", "Rh", "Rh", "Rh", "Ti", "Ti", "Ti", "Ti", "Si", "Si", "Si", "Rh", "Rh", "Rh", "Rh", "Si", "Si", "Si", "Rh", "Rh", "Si", "Rh", "Rh", "Rh", "Si", "Si", "Si", "Si", "Si", "Ti", "Si", "Si", "Si", "Si", "Si", "Si", "Si", "Si", "Si", "Si", "Si", "Si", "Si", "Si", "Si", "Si", "Si", "Si", "Si", "Si", "Si", "Si", "Si", "Si", "Si", "Si", "Si", "Si", "Si", "Si", "Si", "Si", "Si", "Si", "Si", "Si", "Si", "Si", "Si", "Si", "Si", "Si", "Si", "Si", "Si", "Si", "Si", "Si", "Si", "Si", "Si", "Si", "Si", "Si", "Si", "Si", "Si", "Si", "Si", "Si", "Si", "Si", "Si", "Si", "Si", "Si", "Si", "Si", "Si", "Si", "Si", "Si", "Si", "Si", "Si", "Si", "Si", "Si", "Si", "Si", "Si", "Si", "Si", "Si", "Rh", "Si", "Si", "Si", "Si", "Si", "Rh", "Si", "Rh", "Rh", "Si", "Rh", "Rh", "Si", "Si", "Rh", "Rh", "Si", "Rh", "Rh", "Si", "Si", "Si", "Ti", "Ti", "Ti", "Rh", "Ti", "Rh", "Rh", "Rh", "Rh", "Rh", "Rh", "Ti", "Ti", "Rh", "Ti", "Ti", "Rh", "Rh", "Rh", "Rh", "Ti", "Ti", "Ti", "Ti", "Rh", "Rh", "Rh", "Rh", "Rh", "Rh", "Rh", "Rh", "Ti", "Ti", "Ti", "Ti", "Rh", "Rh", "Rh", "Rh", "Ti", "Ti", "Ti", "Ti", "Rh", "Rh", "Rh", "Rh", "Rh", "Rh", "Rh", "Rh", "Ti", "Ti", "Ti", "Ti", "Rh", "Rh", "Rh", "Rh", "Rh", "Rh", "Rh", "Rh", "Ti", "Ti", "Ti", "Ti", "Rh", "Rh", "Rh", "Rh", "Rh", "Rh", "Rh", "Rh", "Ti", "Ti", "Ti", "Ti", "Rh", "Rh", "Rh", "Rh", "Ti", "Ti", "Ti", "Ti", "Rh", "Rh", "Rh", "Rh", "Rh", "Rh", "Rh", "Rh", "Ti", "Ti", "Ti", "Ti", "Rh", "Rh", "Rh", "Rh"], "cartesian_positions_angstrom": [[-10.34, 0.728, -15.24], [-3.632, -0.785, -15.144], [-0.314, 1.749, -15.065], [-12.111, 2.925, -15.069], [-5.363, 1.355, -15.048], [-2.031, 3.846, -15.116], [-7.176, 3.424, -14.905], [-8.74, -1.222, -14.839], [-5.834, -1.199, -13.998], [-9.549, 2.734, -13.928], [-12.692, 0.43, -13.894], [-2.601, 1.228, -13.906], [-4.46, 3.261, -13.631], [-11.193, -1.888, -13.494], [-0.698, 5.902, -13.551], [-7.606, 0.675, -13.393], [-1.639, 3.273, -12.938], [-4.75, 0.655, -12.794], [-10.361, 0.639, -12.644], [-3.029, 5.261, -12.624], [-13.565, -1.694, -12.312], [-11.716, 2.603, -12.158], [-8.867, -1.244, -11.964], [-6.586, 4.604, -11.967], [-8.374, 2.956, -11.934], [-13.055, 0.656, -11.468], [-3.336, 2.528, -11.444], [-6.274, 2.037, -11.461], [-2.874, 0.321, -10.815], [-0.806, 5.983, -10.844], [-11.302, -0.616, -10.703], [-5.052, -0.602, -10.696], [-10.077, 3.807, -10.588], [-7.303, -0.014, -10.576], [-12.484, -2.612, -10.401], [-1.834, 3.924, -10.373], [-4.96, 3.762, -10.34], [-9.487, 1.238, -10.174], [-3.977, -0.056, -8.451], [-11.549, -0.058, -8.427], [-0.088, 6.608, -8.337], [-9.663, 3.363, -8.246], [-7.696, 0.05, -8.227], [-5.751, 3.331, -8.179], [-1.895, 3.341, -8.113], [-2.02, 1.058, -7.525], [-11.603, -2.226, -7.44], [-7.711, 4.456, -7.488], [-9.677, 1.11, -7.473], [-13.382, 1.094, -7.455], [-5.761, 1.113, -7.452], [-3.838, 4.482, -7.419], [-7.693, 4.442, -5.104], [-3.846, 4.442, -5.104], [-5.77, 1.11, -5.104], [0.0, 4.442, -5.104], [-1.923, 1.11, -5.104], [-9.616, 1.11, -5.104], [-11.539, -2.221, -5.104], [-5.77, -1.11, -4.318], [-1.923, 5.552, -4.318], [-3.846, 2.221, -4.318], [-11.539, 2.221, -4.318], [0.0, 2.221, -4.318], [-7.693, 2.221, -4.318], [-9.616, -1.11, -4.318], [-5.77, -1.11, -1.963], [-1.923, 5.552, -1.963], [-3.846, 2.221, -1.963], [-11.539, 2.221, -1.963], [0.0, 2.221, -1.963], [-7.693, 2.221, -1.963], [-9.616, -1.11, -1.963], [-3.846, 0.0, -1.178], [0.0, 6.662, -1.178], [-1.923, 3.331, -1.178], [-9.616, 3.331, -1.178], [-11.539, 0.0, -1.178], [-5.77, 3.331, -1.178], [-7.693, 0.0, -1.178], [-3.846, 0.0, 1.178], [0.0, 6.662, 1.178], [-1.923, 3.331, 1.178], [-9.616, 3.331, 1.178], [-11.539, 0.0, 1.178], [-5.77, 3.331, 1.178], [-7.693, 0.0, 1.178], [-1.923, 1.11, 1.963], [-11.539, -2.221, 1.963], [0.0, 4.442, 1.963], [-7.693, 4.442, 1.963], [-9.616, 1.11, 1.963], [-3.846, 4.442, 1.963], [-5.77, 1.11, 1.963], [-1.923, 1.11, 4.318], [-11.539, -2.221, 4.318], [0.0, 4.442, 4.318], [-7.693, 4.442, 4.318], [-9.616, 1.11, 4.318], [-3.846, 4.442, 4.318], [-5.77, 1.11, 4.318], [0.0, 2.221, 5.104], [-9.616, -1.11, 5.104], [-11.539, 2.221, 5.104], [-5.77, -1.11, 5.104], [-7.693, 2.221, 5.104], [-1.923, 5.552, 5.104], [-3.846, 2.221, 5.104], [-11.53, 2.301, 7.373], [-3.879, 2.231, 7.424], [-0.035, 2.262, 7.478], [-1.962, 5.606, 7.492], [-9.577, -1.12, 7.497], [-7.789, 2.21, 7.495], [-5.73, -1.062, 7.509], [-11.53, 0.073, 8.079], [-2.007, 3.383, 8.199], [-13.458, -3.322, 8.202], [-5.812, 3.331, 8.161], [-9.681, 3.31, 8.416], [-7.647, -0.065, 8.43], [-3.819, 0.102, 8.422], [-6.899, 2.045, 9.89], [-11.492, 0.649, 10.32], [-12.704, 3.04, 10.393], [-2.552, 3.287, 10.476], [-5.144, 0.617, 10.508], [-9.407, -1.698, 10.649], [-7.335, -0.534, 10.814], [-6.388, 4.096, 10.816], [-10.306, 2.747, 10.799], [-2.799, 0.776, 11.005], [-0.722, 1.951, 11.195], [-11.668, -1.447, 11.379], [-0.058, 4.127, 11.62], [-2.015, 5.394, 11.584], [-8.698, 1.256, 11.505], [-4.711, 2.831, 11.575], [-0.258, 0.194, 12.533], [-11.781, 2.143, 12.62], [-8.474, 3.995, 12.655], [-5.039, -0.188, 12.785], [-6.583, 1.82, 12.841], [-3.521, 4.22, 13.082], [-10.112, -0.748, 13.032], [-2.757, 0.391, 13.728], [-6.19, 4.425, 13.664], [-12.989, -0.665, 13.731], [-7.865, -0.074, 13.766], [-9.59, 1.921, 13.854], [-1.387, 4.82, 14.055], [-11.338, -2.569, 14.14], [-4.55, 2.358, 14.258], [-7.344, 2.467, 15.112], [-4.038, 5.019, 15.238], [-0.664, 0.823, 15.223], [-12.441, 2.05, 15.175], [-8.999, -2.112, 15.204], [-10.687, -0.029, 15.219], [-5.671, 0.372, 15.27], [-2.266, 2.875, 15.287], [-10.135, 2.552, 16.291], [-6.762, -1.643, 16.247], [0.01, 3.388, 16.253], [-3.406, 0.865, 16.36], [-11.865, -1.928, 16.702], [-8.482, 0.604, 16.704], [-1.777, 5.59, 16.718], [-5.15, 3.073, 16.74], [-12.805, 2.549, 17.557], [-9.44, -1.591, 17.566], [-2.712, 3.394, 17.605], [-6.098, 0.869, 17.618], [-11.138, 0.467, 17.966], [-7.776, 2.955, 17.934], [-1.022, 1.307, 17.966], [-4.394, 5.469, 17.995], [-10.168, 2.662, 18.889], [-6.818, -1.52, 18.88], [-0.072, 3.488, 18.886], [-3.439, 1.0, 18.919], [-11.782, -2.052, 19.26], [-8.427, 0.449, 19.258], [-1.678, 5.449, 19.27], [-5.06, 2.948, 19.282], [-10.705, -0.032, 20.372], [-7.348, 2.462, 20.371], [-0.602, 0.802, 20.38], [-3.979, 4.965, 20.39], [-12.386, 2.052, 20.358], [-9.02, -2.118, 20.358], [-2.286, 2.885, 20.378], [-5.663, 0.37, 20.374], [-9.627, 1.985, 21.47], [-6.272, 4.473, 21.48], [-12.984, -0.508, 21.467], [-2.893, 0.323, 21.478], [-11.23, -2.732, 21.847], [-7.872, -0.24, 21.86], [-1.131, 4.766, 21.852], [-4.515, 2.256, 21.857], [-0.193, 0.318, 22.77], [-10.299, -0.519, 22.77], [-3.566, 4.465, 22.769], [-6.947, 1.969, 22.779], [-11.98, 1.569, 23.119], [-8.628, 4.06, 23.142], [-1.878, 2.391, 23.124], [-5.254, -0.118, 23.129], [-9.55, 1.853, 24.051], [-6.205, 4.336, 24.056], [-12.912, -0.647, 24.037], [-2.825, 0.183, 24.044], [-11.298, -2.594, 24.429], [-7.954, -0.109, 24.441], [-1.209, 4.909, 24.415], [-4.594, 2.398, 24.422], [-10.708, -0.025, 25.508], [-7.361, 2.452, 25.549], [-0.604, 0.808, 25.524], [-3.977, 4.96, 25.523], [-12.386, 2.057, 25.514], [-9.031, -2.112, 25.562], [-2.295, 2.891, 25.506], [-5.673, 0.376, 25.521], [-10.098, 2.533, 26.664], [-6.756, -1.648, 26.658], [-0.005, 3.365, 26.614], [-3.372, 0.875, 26.621], [-11.836, -1.917, 27.003], [-8.512, 0.552, 27.052], [-1.755, 5.595, 26.992], [-5.138, 3.072, 26.99], [-12.806, 2.543, 27.93], [-9.404, -1.672, 28.054], [-2.722, 3.408, 27.898], [-6.079, 0.871, 27.918], [-11.112, 0.449, 28.23], [-7.734, 2.911, 28.392], [-1.034, 1.328, 28.304], [-4.404, 5.479, 28.275], [-10.171, 2.662, 29.228], [-6.829, -1.529, 29.209], [-0.064, 3.516, 29.154], [-3.455, 1.017, 29.18], [-11.847, -2.083, 29.598], [-8.322, 0.45, 29.682], [-1.661, 5.489, 29.601], [-5.1, 2.95, 29.573]]}}, {"contact_face": "(010)", "contact_strains_percent": [4.4, 0.2], "area_angstrom2": 115.3, "formula": "Rh108Si144Ti60", "electron_barrier_eV": 0.64, "hole_barrier_eV": 0.48, "interface_energy_J_per_m2": -0.09, "k_mesh": [4, 2, 1], "largest_force_eV_per_angstrom": 0.118, "relaxation_settled": true, "thickest_mixed_layer_angstrom": 2.1, "contact_atoms": 168, "contact_atoms_over_3.6_angstrom_from_the_semiconductors": 114, "structure_from_the_learned_potential": {"lattice_angstrom": [[-1.923, 9.993, 0.0], [-11.539, 0.0, 0.0], [-2.863, -3.941, 45.502]], "species": ["Rh", "Rh", "Ti", "Ti", "Ti", "Rh", "Ti", "Rh", "Rh", "Ti", "Rh", "Rh", "Rh", "Rh", "Ti", "Ti", "Ti", "Ti", "Ti", "Si", "Si", "Si", "Si", "Rh", "Si", "Rh", "Rh", "Rh", "Si", "Rh", "Si", "Si", "Rh", "Si", "Rh", "Si", "Si", "Rh", "Si", "Si", "Si", "Si", "Si", "Si", "Si", "Si", "Si", "Si", "Si", "Si", "Si", "Si", "Si", "Si", "Si", "Si", "Si", "Si", "Si", "Si", "Si", "Si", "Si", "Si", "Si", "Si", "Si", "Si", "Si", "Si", "Si", "Si", "Si", "Si", "Si", "Si", "Si", "Si", "Si", "Si", "Si", "Si", "Si", "Si", "Si", "Si", "Si", "Si", "Si", "Si", "Si", "Si", "Si", "Si", "Si", "Si", "Si", "Si", "Si", "Si", "Si", "Si", "Si", "Si", "Si", "Si", "Si", "Si", "Si", "Si", "Si", "Si", "Si", "Si", "Si", "Si", "Si", "Si", "Si", "Si", "Si", "Si", "Si", "Si", "Si", "Si", "Si", "Si", "Si", "Si", "Si", "Si", "Si", "Si", "Si", "Si", "Si", "Si", "Si", "Si", "Si", "Si", "Si", "Si", "Si", "Si", "Si", "Si", "Si", "Si", "Si", "Si", "Si", "Si", "Si", "Si", "Si", "Si", "Si", "Si", "Si", "Si", "Rh", "Rh", "Rh", "Rh", "Si", "Si", "Si", "Si", "Si", "Si", "Rh", "Rh", "Rh", "Rh", "Rh", "Rh", "Rh", "Si", "Si", "Si", "Ti", "Ti", "Ti", "Ti", "Rh", "Ti", "Rh", "Rh", "Rh", "Rh", "Ti", "Rh", "Rh", "Ti", "Rh", "Rh", "Ti", "Ti", "Ti", "Rh", "Rh", "Rh", "Rh", "Rh", "Rh", "Ti", "Ti", "Ti", "Ti", "Ti", "Rh", "Rh", "Rh", "Rh", "Rh", "Rh", "Rh", "Rh", "Rh", "Rh", "Ti", "Ti", "Ti", "Ti", "Ti", "Rh", "Rh", "Rh", "Rh", "Rh", "Rh", "Rh", "Rh", "Rh", "Rh", "Ti", "Ti", "Ti", "Ti", "Ti", "Rh", "Rh", "Rh", "Rh", "Rh", "Ti", "Ti", "Ti", "Ti", "Ti", "Rh", "Rh", "Rh", "Rh", "Rh", "Rh", "Rh", "Rh", "Rh", "Rh", "Ti", "Ti", "Ti", "Ti", "Ti", "Rh", "Rh", "Rh", "Rh", "Rh", "Ti", "Ti", "Ti", "Ti", "Ti", "Rh", "Rh", "Rh", "Rh", "Rh", "Rh", "Rh", "Rh", "Rh", "Rh", "Ti", "Ti", "Ti", "Ti", "Ti", "Rh", "Rh", "Rh", "Rh", "Rh", "Rh", "Rh", "Rh", "Rh", "Rh", "Ti", "Ti", "Ti", "Ti", "Ti", "Rh", "Rh", "Rh", "Rh", "Rh"], "cartesian_positions_angstrom": [[-4.054, 3.089, -15.054], [-9.129, 5.084, -15.027], [-1.626, 2.099, -15.019], [-5.121, 8.018, -14.966], [-11.523, 6.207, -14.94], [-7.586, 9.046, -14.92], [-6.644, 4.037, -14.917], [-2.484, 7.055, -14.908], [-10.576, 1.037, -14.752], [-10.013, 9.992, -14.529], [-6.362, 1.792, -13.953], [-11.483, 3.771, -13.884], [-3.401, 9.668, -13.853], [-4.837, 5.611, -13.839], [-4.02, 0.654, -13.684], [-9.184, 2.928, -13.6], [-7.699, 6.716, -13.602], [-2.453, 4.603, -13.444], [-12.562, 8.678, -13.206], [-3.453, 7.298, -12.85], [-4.562, 3.164, -12.746], [-11.672, 1.496, -12.694], [-9.9, 5.553, -12.693], [-12.184, 6.134, -12.457], [-7.722, 9.101, -12.44], [-9.866, 8.046, -11.987], [-2.446, 1.719, -11.959], [-9.555, 0.687, -11.893], [-7.589, 2.086, -11.879], [-5.712, 7.741, -11.835], [-6.047, 5.373, -11.838], [-11.999, 3.784, -11.519], [-8.149, 4.425, -11.509], [-3.649, 9.426, -11.478], [-5.38, 1.304, -11.453], [-7.969, 6.843, -10.806], [-9.895, 2.938, -10.688], [-2.724, 7.334, -10.711], [-9.446, 9.959, -10.634], [-5.788, 9.808, -10.55], [-11.766, 7.429, -10.52], [-3.974, 5.391, -10.553], [-2.552, 3.492, -10.462], [-6.066, 3.427, -10.45], [-12.972, 9.561, -10.403], [-7.718, 6.697, -8.381], [-3.793, 6.676, -8.392], [-9.653, 3.271, -8.326], [-11.505, 6.714, -8.275], [-9.56, 9.995, -8.264], [-5.741, 9.954, -8.212], [-1.978, 3.339, -8.187], [-13.383, 9.99, -8.161], [-5.802, 3.369, -8.138], [-11.54, 4.454, -7.52], [-7.767, 4.475, -7.503], [-5.75, 7.719, -7.511], [-1.895, 1.097, -7.475], [-1.9, 7.753, -7.435], [-9.586, 7.787, -7.457], [-5.735, 1.112, -7.453], [-3.859, 4.499, -7.426], [-9.551, 1.109, -7.433], [-7.693, 4.442, -5.104], [-9.616, 7.773, -5.104], [-9.616, 1.11, -5.104], [-3.846, 4.442, -5.104], [-5.77, 7.773, -5.104], [-5.77, 1.11, -5.104], [-11.539, 4.442, -5.104], [-1.923, 7.773, -5.104], [-1.923, 1.11, -5.104], [-5.77, 5.552, -4.318], [-7.693, 8.883, -4.318], [-7.693, 2.221, -4.318], [-1.923, 5.552, -4.318], [-3.846, 8.883, -4.318], [-3.846, 2.221, -4.318], [-9.616, 5.552, -4.318], [-11.539, 8.883, -4.318], [-11.539, 2.221, -4.318], [-5.77, 5.552, -1.963], [-7.693, 8.883, -1.963], [-7.693, 2.221, -1.963], [-1.923, 5.552, -1.963], [-3.846, 8.883, -1.963], [-3.846, 2.221, -1.963], [-9.616, 5.552, -1.963], [-11.539, 8.883, -1.963], [-11.539, 2.221, -1.963], [-3.846, 6.662, -1.178], [-5.77, 9.993, -1.178], [-5.77, 3.331, -1.178], [-11.539, 6.662, -1.178], [-1.923, 9.993, -1.178], [-1.923, 3.331, -1.178], [-7.693, 6.662, -1.178], [-9.616, 9.993, -1.178], [-9.616, 3.331, -1.178], [-3.846, 6.662, 1.178], [-5.77, 9.993, 1.178], [-5.77, 3.331, 1.178], [-11.539, 6.662, 1.178], [-1.923, 9.993, 1.178], [-1.923, 3.331, 1.178], [-7.693, 6.662, 1.178], [-9.616, 9.993, 1.178], [-9.616, 3.331, 1.178], [-1.923, 7.773, 1.963], [-1.923, 1.11, 1.963], [-3.846, 4.442, 1.963], [-9.616, 7.773, 1.963], [-9.616, 1.11, 1.963], [-11.539, 4.442, 1.963], [-5.77, 7.773, 1.963], [-5.77, 1.11, 1.963], [-7.693, 4.442, 1.963], [-1.923, 7.773, 4.318], [-1.923, 1.11, 4.318], [-3.846, 4.442, 4.318], [-9.616, 7.773, 4.318], [-9.616, 1.11, 4.318], [-11.539, 4.442, 4.318], [-5.77, 7.773, 4.318], [-5.77, 1.11, 4.318], [-7.693, 4.442, 4.318], [-11.539, 8.883, 5.104], [-11.539, 2.221, 5.104], [-1.923, 5.552, 5.104], [-7.693, 8.883, 5.104], [-7.693, 2.221, 5.104], [-9.616, 5.552, 5.104], [-3.846, 8.883, 5.104], [-3.846, 2.221, 5.104], [-5.77, 5.552, 5.104], [-7.748, 2.234, 7.418], [-7.728, 8.92, 7.432], [-9.548, 5.601, 7.458], [-11.542, 2.232, 7.47], [-5.756, 5.532, 7.468], [-11.557, 8.854, 7.466], [-3.86, 8.838, 7.475], [-3.897, 2.227, 7.506], [-1.868, 5.466, 7.506], [-0.022, 0.001, 8.186], [-3.882, -0.013, 8.2], [-3.799, 6.58, 8.244], [-7.725, 0.022, 8.235], [-9.625, 3.396, 8.234], [-11.481, 6.626, 8.267], [-7.608, 6.746, 8.258], [-5.865, 3.318, 8.308], [-1.936, 3.204, 8.389], [-7.772, 0.759, 10.478], [-6.821, 3.131, 10.492], [-13.197, 9.893, 10.491], [-9.122, 3.729, 10.504], [-5.804, 9.845, 10.526], [-3.525, 6.183, 10.564], [-7.202, 7.145, 10.555], [-11.453, 6.615, 10.628], [-1.981, 2.625, 10.766], [-11.081, 8.869, 11.183], [-9.838, 1.56, 11.281], [-1.481, 4.94, 11.422], [-1.988, 7.68, 11.431], [-5.625, 5.686, 11.528], [-3.833, 9.214, 11.524], [-9.179, 7.393, 11.768], [-11.363, 3.227, 11.8], [-5.903, 1.065, 11.95], [-3.597, 3.997, 12.087], [-3.63, 1.625, 12.176], [-10.198, 5.207, 12.198], [-6.855, 8.773, 12.305], [-0.821, 1.122, 12.478], [-5.901, 3.538, 12.595], [-4.432, 7.374, 12.954], [-9.392, 9.553, 13.067], [-10.107, 0.149, 13.095], [-8.233, 4.324, 13.146], [-2.3, 6.337, 13.282], [-11.34, 7.532, 13.524], [-1.461, 3.733, 13.922], [-7.826, 1.803, 13.98], [-4.831, 9.844, 13.974], [-10.241, 2.762, 13.974], [-6.325, 5.924, 14.092], [-8.703, 6.706, 14.089], [-2.184, 8.75, 14.177], [-3.86, 4.801, 14.3], [-5.324, 0.844, 14.33], [-10.429, 5.116, 15.17], [-6.392, 8.174, 15.26], [-2.938, 2.181, 15.261], [-0.413, 1.127, 15.224], [-9.447, 0.116, 15.316], [-1.387, 6.093, 15.37], [-8.889, 9.076, 15.395], [-5.475, 3.129, 15.419], [-3.927, 7.176, 15.483], [-7.995, 4.128, 15.47], [-7.123, 1.471, 16.432], [-12.043, 3.461, 16.28], [-5.574, 5.474, 16.464], [-10.563, 7.407, 16.297], [-3.976, 9.544, 16.368], [-4.457, 0.457, 16.8], [-9.51, 2.428, 16.771], [-2.921, 4.387, 16.813], [-7.962, 6.464, 16.812], [-12.899, 8.437, 16.755], [-4.82, 2.863, 17.72], [-9.802, 4.868, 17.609], [-3.228, 6.848, 17.733], [-8.245, 8.864, 17.71], [-11.326, 0.863, 17.618], [-7.306, 3.869, 18.126], [-12.281, 5.84, 18.068], [-5.74, 7.877, 18.062], [-10.765, 9.838, 18.063], [-2.289, 1.887, 18.036], [-6.996, 1.447, 19.01], [-11.98, 3.437, 18.948], [-5.452, 5.45, 19.03], [-10.444, 7.434, 18.935], [-3.901, 9.441, 18.973], [-4.619, 0.502, 19.34], [-9.633, 2.492, 19.325], [-3.085, 4.485, 19.347], [-8.091, 6.486, 19.344], [-13.084, 8.486, 19.321], [-5.479, 3.142, 20.446], [-10.487, 5.14, 20.397], [-3.941, 7.148, 20.43], [-8.948, 9.138, 20.418], [-0.485, 1.144, 20.392], [-7.99, 4.142, 20.445], [-1.434, 6.141, 20.424], [-6.446, 8.147, 20.417], [-9.526, 0.143, 20.411], [-2.975, 2.146, 20.418], [-7.886, 1.793, 21.498], [-1.34, 3.799, 21.491], [-6.34, 5.805, 21.506], [-11.344, 7.796, 21.486], [-4.8, 9.795, 21.488], [-5.52, 0.846, 21.856], [-10.529, 2.847, 21.844], [-3.978, 4.847, 21.873], [-8.993, 6.844, 21.845], [-2.442, 8.847, 21.854], [-3.671, 2.431, 22.767], [-8.676, 4.423, 22.774], [-2.131, 6.426, 22.776], [-7.135, 8.424, 22.76], [-10.213, 0.43, 22.761], [-6.173, 3.429, 23.156], [-11.173, 5.423, 23.135], [-4.632, 7.425, 23.156], [-9.639, 9.419, 23.135], [-1.169, 1.432, 23.134], [-8.028, 1.85, 24.052], [-1.491, 3.858, 24.053], [-6.48, 5.848, 24.058], [-11.498, 7.842, 24.048], [-4.946, 9.851, 24.044], [-5.379, 0.809, 24.414], [-10.384, 2.804, 24.412], [-3.838, 4.804, 24.436], [-8.847, 6.796, 24.407], [-2.304, 8.793, 24.419], [-5.478, 3.152, 25.497], [-10.496, 5.15, 25.483], [-3.941, 7.141, 25.506], [-8.956, 9.143, 25.468], [-0.484, 1.15, 25.476], [-7.989, 4.149, 25.495], [-1.456, 6.141, 25.535], [-6.448, 8.146, 25.474], [-9.534, 0.148, 25.495], [-2.983, 2.161, 25.497], [-7.13, 1.501, 26.564], [-12.119, 3.497, 26.582], [-5.582, 5.495, 26.594], [-10.605, 7.487, 26.566], [-4.053, 9.49, 26.558], [-4.486, 0.456, 26.911], [-9.494, 2.449, 26.914], [-2.934, 4.453, 26.985], [-7.961, 6.443, 26.888], [-12.952, 8.433, 26.949], [-4.768, 2.898, 27.855], [-9.807, 4.862, 27.844], [-3.273, 6.867, 27.908], [-8.242, 8.869, 27.791], [-11.317, 0.828, 27.822], [-7.291, 3.86, 28.24], [-12.335, 5.838, 28.376], [-5.765, 7.877, 28.204], [-10.754, 9.85, 28.251], [-2.265, 1.895, 28.221], [-6.94, 1.438, 29.081], [-11.953, 3.47, 29.098], [-5.387, 5.439, 29.121], [-10.458, 7.416, 29.083], [-3.888, 9.412, 29.057], [-4.526, 0.557, 29.513], [-9.585, 2.434, 29.522], [-2.994, 4.587, 29.699], [-8.005, 6.443, 29.463], [-13.066, 8.354, 29.568]]}, "structure_relaxed_in_r2scan": {"lattice_angstrom": [[-1.923, 9.993, 0.0], [-11.539, 0.0, 0.0], [-2.865, -3.877, 45.487]], "species": ["Rh", "Rh", "Ti", "Ti", "Ti", "Rh", "Ti", "Rh", "Rh", "Ti", "Rh", "Rh", "Rh", "Rh", "Ti", "Ti", "Ti", "Ti", "Ti", "Si", "Si", "Si", "Si", "Rh", "Si", "Rh", "Rh", "Rh", "Si", "Rh", "Si", "Si", "Rh", "Si", "Rh", "Si", "Si", "Rh", "Si", "Si", "Si", "Si", "Si", "Si", "Si", "Si", "Si", "Si", "Si", "Si", "Si", "Si", "Si", "Si", "Si", "Si", "Si", "Si", "Si", "Si", "Si", "Si", "Si", "Si", "Si", "Si", "Si", "Si", "Si", "Si", "Si", "Si", "Si", "Si", "Si", "Si", "Si", "Si", "Si", "Si", "Si", "Si", "Si", "Si", "Si", "Si", "Si", "Si", "Si", "Si", "Si", "Si", "Si", "Si", "Si", "Si", "Si", "Si", "Si", "Si", "Si", "Si", "Si", "Si", "Si", "Si", "Si", "Si", "Si", "Si", "Si", "Si", "Si", "Si", "Si", "Si", "Si", "Si", "Si", "Si", "Si", "Si", "Si", "Si", "Si", "Si", "Si", "Si", "Si", "Si", "Si", "Si", "Si", "Si", "Si", "Si", "Si", "Si", "Si", "Si", "Si", "Si", "Si", "Si", "Si", "Si", "Si", "Si", "Si", "Si", "Si", "Si", "Si", "Si", "Si", "Si", "Si", "Si", "Si", "Si", "Si", "Si", "Rh", "Rh", "Rh", "Rh", "Si", "Si", "Si", "Si", "Si", "Si", "Rh", "Rh", "Rh", "Rh", "Rh", "Rh", "Rh", "Si", "Si", "Si", "Ti", "Ti", "Ti", "Ti", "Rh", "Ti", "Rh", "Rh", "Rh", "Rh", "Ti", "Rh", "Rh", "Ti", "Rh", "Rh", "Ti", "Ti", "Ti", "Rh", "Rh", "Rh", "Rh", "Rh", "Rh", "Ti", "Ti", "Ti", "Ti", "Ti", "Rh", "Rh", "Rh", "Rh", "Rh", "Rh", "Rh", "Rh", "Rh", "Rh", "Ti", "Ti", "Ti", "Ti", "Ti", "Rh", "Rh", "Rh", "Rh", "Rh", "Rh", "Rh", "Rh", "Rh", "Rh", "Ti", "Ti", "Ti", "Ti", "Ti", "Rh", "Rh", "Rh", "Rh", "Rh", "Ti", "Ti", "Ti", "Ti", "Ti", "Rh", "Rh", "Rh", "Rh", "Rh", "Rh", "Rh", "Rh", "Rh", "Rh", "Ti", "Ti", "Ti", "Ti", "Ti", "Rh", "Rh", "Rh", "Rh", "Rh", "Ti", "Ti", "Ti", "Ti", "Ti", "Rh", "Rh", "Rh", "Rh", "Rh", "Rh", "Rh", "Rh", "Rh", "Rh", "Ti", "Ti", "Ti", "Ti", "Ti", "Rh", "Rh", "Rh", "Rh", "Rh", "Rh", "Rh", "Rh", "Rh", "Rh", "Ti", "Ti", "Ti", "Ti", "Ti", "Rh", "Rh", "Rh", "Rh", "Rh"], "cartesian_positions_angstrom": [[-4.067, 3.05, -15.008], [-9.135, 5.054, -14.973], [-1.659, 2.078, -14.993], [-5.154, 7.984, -14.968], [-11.542, 6.198, -14.856], [-7.577, 9.006, -14.89], [-6.668, 3.976, -14.861], [-2.526, 7.028, -14.916], [-10.598, 0.98, -14.763], [-10.012, 9.881, -14.421], [-6.39, 1.727, -13.93], [-11.537, 3.724, -13.875], [-3.429, 9.656, -13.86], [-4.874, 5.572, -13.813], [-4.003, 0.575, -13.613], [-9.226, 2.867, -13.566], [-7.675, 6.69, -13.592], [-2.475, 4.581, -13.439], [-12.567, 8.642, -13.2], [-3.495, 7.322, -12.862], [-4.6, 3.143, -12.696], [-11.687, 1.421, -12.699], [-9.907, 5.516, -12.67], [-12.166, 6.015, -12.348], [-7.75, 9.044, -12.401], [-9.919, 8.042, -12.007], [-2.411, 1.764, -11.91], [-9.546, 0.7, -11.892], [-7.582, 2.058, -11.858], [-5.723, 7.756, -11.842], [-5.991, 5.373, -11.757], [-11.99, 3.69, -11.515], [-8.125, 4.424, -11.581], [-3.609, 9.486, -11.448], [-5.42, 1.234, -11.443], [-7.999, 6.835, -10.826], [-9.874, 2.934, -10.698], [-2.675, 7.394, -10.762], [-9.477, 9.925, -10.626], [-5.738, 9.833, -10.533], [-11.75, 7.471, -10.5], [-3.966, 5.513, -10.498], [-2.562, 3.579, -10.462], [-6.039, 3.375, -10.479], [-12.96, 9.571, -10.389], [-7.718, 6.69, -8.398], [-3.791, 6.701, -8.346], [-9.639, 3.273, -8.33], [-11.499, 6.717, -8.266], [-9.575, 9.989, -8.259], [-5.744, 9.965, -8.205], [-1.972, 3.371, -8.187], [-13.395, 10.013, -8.155], [-5.785, 3.376, -8.156], [-11.525, 4.458, -7.516], [-7.755, 4.474, -7.51], [-5.766, 7.731, -7.507], [-1.903, 1.12, -7.476], [-1.885, 7.776, -7.433], [-9.578, 7.784, -7.452], [-5.745, 1.117, -7.459], [-3.859, 4.509, -7.417], [-9.559, 1.117, -7.427], [-7.693, 4.442, -5.104], [-9.616, 7.773, -5.104], [-9.616, 1.11, -5.104], [-3.846, 4.442, -5.104], [-5.77, 7.773, -5.104], [-5.77, 1.11, -5.104], [-11.539, 4.442, -5.104], [-1.923, 7.773, -5.104], [-1.923, 1.11, -5.104], [-5.77, 5.552, -4.318], [-7.693, 8.883, -4.318], [-7.693, 2.221, -4.318], [-1.923, 5.552, -4.318], [-3.846, 8.883, -4.318], [-3.846, 2.221, -4.318], [-9.616, 5.552, -4.318], [-11.539, 8.883, -4.318], [-11.539, 2.221, -4.318], [-5.77, 5.552, -1.963], [-7.693, 8.883, -1.963], [-7.693, 2.221, -1.963], [-1.923, 5.552, -1.963], [-3.846, 8.883, -1.963], [-3.846, 2.221, -1.963], [-9.616, 5.552, -1.963], [-11.539, 8.883, -1.963], [-11.539, 2.221, -1.963], [-3.846, 6.662, -1.178], [-5.77, 9.993, -1.178], [-5.77, 3.331, -1.178], [-11.539, 6.662, -1.178], [-1.923, 9.993, -1.178], [-1.923, 3.331, -1.178], [-7.693, 6.662, -1.178], [-9.616, 9.993, -1.178], [-9.616, 3.331, -1.178], [-3.846, 6.662, 1.178], [-5.77, 9.993, 1.178], [-5.77, 3.331, 1.178], [-11.539, 6.662, 1.178], [-1.923, 9.993, 1.178], [-1.923, 3.331, 1.178], [-7.693, 6.662, 1.178], [-9.616, 9.993, 1.178], [-9.616, 3.331, 1.178], [-1.923, 7.773, 1.963], [-1.923, 1.11, 1.963], [-3.846, 4.442, 1.963], [-9.616, 7.773, 1.963], [-9.616, 1.11, 1.963], [-11.539, 4.442, 1.963], [-5.77, 7.773, 1.963], [-5.77, 1.11, 1.963], [-7.693, 4.442, 1.963], [-1.923, 7.773, 4.318], [-1.923, 1.11, 4.318], [-3.846, 4.442, 4.318], [-9.616, 7.773, 4.318], [-9.616, 1.11, 4.318], [-11.539, 4.442, 4.318], [-5.77, 7.773, 4.318], [-5.77, 1.11, 4.318], [-7.693, 4.442, 4.318], [-11.539, 8.883, 5.104], [-11.539, 2.221, 5.104], [-1.923, 5.552, 5.104], [-7.693, 8.883, 5.104], [-7.693, 2.221, 5.104], [-9.616, 5.552, 5.104], [-3.846, 8.883, 5.104], [-3.846, 2.221, 5.104], [-5.77, 5.552, 5.104], [-7.745, 2.224, 7.42], [-7.715, 8.909, 7.428], [-9.551, 5.591, 7.456], [-11.55, 2.226, 7.466], [-5.771, 5.526, 7.47], [-11.545, 8.842, 7.474], [-3.863, 8.841, 7.469], [-3.902, 2.226, 7.502], [-1.876, 5.454, 7.5], [-0.015, -0.004, 8.174], [-3.879, -0.008, 8.201], [-3.808, 6.579, 8.221], [-7.709, 0.008, 8.238], [-9.632, 3.382, 8.23], [-11.492, 6.609, 8.262], [-7.614, 6.744, 8.272], [-5.871, 3.31, 8.322], [-1.946, 3.203, 8.381], [-7.738, 0.716, 10.51], [-6.89, 3.127, 10.5], [-13.184, 9.849, 10.471], [-9.165, 3.769, 10.503], [-5.766, 9.857, 10.526], [-3.488, 6.205, 10.524], [-7.183, 7.193, 10.567], [-11.428, 6.626, 10.621], [-1.963, 2.642, 10.765], [-11.062, 8.871, 11.182], [-9.836, 1.529, 11.225], [-1.465, 4.944, 11.422], [-1.956, 7.661, 11.452], [-5.587, 5.738, 11.498], [-3.811, 9.17, 11.476], [-9.17, 7.378, 11.756], [-11.341, 3.216, 11.801], [-5.884, 1.124, 11.968], [-3.631, 4.037, 12.027], [-3.624, 1.685, 12.196], [-10.227, 5.213, 12.236], [-6.766, 8.85, 12.352], [-0.837, 1.107, 12.411], [-5.937, 3.594, 12.583], [-4.384, 7.372, 12.939], [-9.345, 9.62, 13.022], [-10.123, 0.179, 13.07], [-8.233, 4.393, 13.131], [-2.28, 6.322, 13.293], [-11.345, 7.563, 13.526], [-1.441, 3.73, 13.916], [-7.832, 1.851, 13.965], [-4.814, 9.846, 13.956], [-10.216, 2.796, 14.009], [-6.296, 5.999, 14.064], [-8.712, 6.747, 14.074], [-2.168, 8.758, 14.174], [-3.846, 4.802, 14.287], [-5.302, 0.866, 14.334], [-10.415, 5.135, 15.159], [-6.422, 8.234, 15.297], [-2.928, 2.177, 15.256], [-0.41, 1.162, 15.23], [-9.458, 0.106, 15.287], [-1.392, 6.124, 15.38], [-8.916, 9.098, 15.401], [-5.47, 3.149, 15.428], [-3.93, 7.208, 15.485], [-7.945, 4.168, 15.442], [-7.166, 1.497, 16.422], [-12.089, 3.508, 16.276], [-5.584, 5.52, 16.458], [-10.594, 7.436, 16.302], [-4.016, 9.585, 16.359], [-4.498, 0.468, 16.821], [-9.528, 2.462, 16.767], [-2.938, 4.42, 16.835], [-7.963, 6.5, 16.818], [-12.928, 8.472, 16.764], [-4.831, 2.891, 17.717], [-9.822, 4.898, 17.585], [-3.241, 6.867, 17.732], [-8.279, 8.902, 17.72], [-11.365, 0.9, 17.604], [-7.318, 3.886, 18.1], [-12.287, 5.863, 18.059], [-5.763, 7.898, 18.041], [-10.801, 9.866, 18.042], [-2.318, 1.908, 18.032], [-7.009, 1.462, 18.986], [-11.998, 3.452, 18.93], [-5.454, 5.463, 19.006], [-10.46, 7.459, 18.923], [-3.917, 9.462, 18.955], [-4.644, 0.525, 19.351], [-9.66, 2.516, 19.312], [-3.1, 4.505, 19.355], [-8.118, 6.504, 19.336], [-13.112, 8.516, 19.323], [-5.461, 3.153, 20.453], [-10.465, 5.143, 20.398], [-3.923, 7.157, 20.439], [-8.928, 9.144, 20.436], [-0.46, 1.147, 20.398], [-7.963, 4.146, 20.432], [-1.414, 6.15, 20.422], [-6.424, 8.148, 20.406], [-9.503, 0.147, 20.409], [-2.951, 2.149, 20.428], [-7.825, 1.782, 21.495], [-1.268, 3.785, 21.49], [-6.281, 5.794, 21.504], [-11.281, 7.782, 21.489], [-4.736, 9.779, 21.49], [-5.469, 0.845, 21.879], [-10.47, 2.84, 21.855], [-3.93, 4.844, 21.896], [-8.94, 6.836, 21.86], [-2.389, 8.845, 21.875], [-3.6, 2.416, 22.778], [-8.609, 4.407, 22.773], [-2.061, 6.412, 22.78], [-7.069, 8.407, 22.762], [-10.142, 0.412, 22.767], [-6.109, 3.411, 23.158], [-11.102, 5.404, 23.136], [-4.568, 7.412, 23.165], [-9.575, 9.403, 23.144], [-1.102, 1.416, 23.138], [-7.975, 1.835, 24.046], [-1.434, 3.848, 24.048], [-6.426, 5.838, 24.05], [-11.444, 7.826, 24.049], [-4.887, 9.844, 24.043], [-5.31, 0.779, 24.427], [-10.32, 2.783, 24.418], [-3.771, 4.785, 24.443], [-8.782, 6.775, 24.413], [-2.237, 8.774, 24.431], [-5.45, 3.141, 25.5], [-10.47, 5.14, 25.489], [-3.916, 7.14, 25.516], [-8.931, 9.138, 25.483], [-0.454, 1.149, 25.485], [-7.955, 4.137, 25.484], [-1.428, 6.141, 25.537], [-6.424, 8.144, 25.486], [-9.504, 0.141, 25.504], [-2.955, 2.155, 25.513], [-7.148, 1.509, 26.574], [-12.143, 3.511, 26.599], [-5.596, 5.498, 26.593], [-10.619, 7.492, 26.576], [-4.059, 9.508, 26.574], [-4.487, 0.456, 26.947], [-9.501, 2.465, 26.943], [-2.945, 4.467, 27.011], [-7.966, 6.442, 26.913], [-12.957, 8.438, 26.987], [-4.781, 2.909, 27.865], [-9.836, 4.878, 27.865], [-3.297, 6.872, 27.924], [-8.256, 8.881, 27.825], [-11.342, 0.845, 27.846], [-7.319, 3.886, 28.238], [-12.351, 5.864, 28.395], [-5.771, 7.891, 28.234], [-10.789, 9.859, 28.28], [-2.276, 1.912, 28.278], [-6.976, 1.45, 29.076], [-11.984, 3.494, 29.112], [-5.421, 5.454, 29.107], [-10.471, 7.436, 29.083], [-3.895, 9.44, 29.065], [-4.57, 0.621, 29.528], [-9.625, 2.445, 29.516], [-3.028, 4.608, 29.706], [-8.057, 6.49, 29.467], [-13.1, 8.362, 29.588]]}}], "notes_on_the_results": {"notes": ["the chemical potentials given are in the middle of the range that the two crystals allow; the search could add or remove atoms at those, as if from a reservoir, and the interface energy includes what that gained; had the two crystals been their only source, with pure elements left over, the same cells would give about 0.3 J/m², or less if those elements reacted in turn", "in all of its cells the two crystals have mixed, so the interface isn't abrupt: the barrier there is that of the mixed layer found, and not of the contact's own crystal and face, and the interface energy includes the heat of that reaction, as far as this thin cell and short search let it go"]}, "run_times": ["structure search with the learned potential PET-MAD, 2 runs (249 to 312 atoms): 1,644 to 1,656 s each on 16 vCPUs (AMD EPYC).", "r²SCAN relaxation in our DFT code, 2 runs (249 to 312 atoms): 414 to 2,025 s each on 60 vCPUs (AMD EPYC).", "r²SCAN single point in our DFT code (249 atoms): 422 s on 60 vCPUs (AMD EPYC).", "r²SCAN single point in our DFT code (312 atoms): 242 s on 60 vCPUs (AMD EPYC)."]}